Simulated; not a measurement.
{"formula": "TiTa2Cr", "space_group": "P4/mmm", "property": "optical response and colour of a metal", "method": {"name": "r²SCAN", "program": "dft", "known_error": "In our tests on 21 metals, its reflectance near 633 nm missed the measured one by 4 percentage points in the median, but by 19 to 28 in copper, TiN and AuAl₂, and in an earlier test by 38 in VN."}, "notes": ["The spectrum is that of independent particles, without local fields or spin–orbit coupling. The free electrons' damping isn't calculated, but taken as 0.1 eV. The transitions between bands are smeared by 0.1 eV, and their lifetimes, which would smooth peaks and dips, are left out.", "A reflectance is a flat surface's at normal incidence, and the colour is that of its mirror reflection in daylight. They and ε are means over polarisations. The film is free-standing and has that mean ε, and the sunlight is AM1.5G. The sphere is far smaller than the wavelength, and a value for a range is a mean over photon energy.", "These are the figures of the magnetic order that is given, and can change much with that order. The plasma energy and colour can be far off if the moments are false.", "The lowest plasmon is taken as the first energy at which ε₁ rises through zero with an ε₂ under 2, or under 5 if that zero is sharp. The strongest peak of energy loss can lie far higher. Over 8 eV ε₁ often grazes zero, so the plasmon can be many eV wide, and another zero could have counted. Its energy hasn't been tested against measurement.", "The remaining notes are on the crystal's structure and ground state.", "r²SCAN puts the magnetic metals Cr, Fe and Co too low in energy beside many of their compounds, so one that has been made can seem unstable, most of all where that element is among its competing phases.", "r²SCAN can give a metal moments that are too large, or that the real one lacks, and can choose the wrong order."], "caution": "The crystal's structure or ground state is in some doubt; see the notes after the results.", "values": {"unscreened_plasma_energy_of_free_electrons_eV": 5.81, "least_unscreened_plasma_energy_over_polarisations_eV": 4.29, "polarisation_of_plasmon_and_onset": "across c", "lowest_plasmon_eV": 20.21, "interband_onset_eV": null, "reflectance_percent": {"450 nm": 52, "550 nm": 52, "633 nm": 54, "650 nm": 54}, "permittivity_at_633_nm": {"ε1": 1.7, "ε2": 22}, "interband_ε2": {"0.5 eV": 54, "0.75 eV": 31, "1 eV": 22, "1.25 eV": 23, "1.5 eV": 20, "2 eV": 22, "3 eV": 21, "5 eV": 13}, "colour_CIELAB": {"L*": 77, "a*": 2, "b*": 0, "C*": 2}, "sunlight_absorbed_by_an_opaque_piece_percent": 39, "daylight_through_a_10_nm_film_percent": 21, "width_of_hyperbolic_range_eV": 0.0, "absorption_of_a_small_sphere_in_water_um2_per_um3": {"400 to 700 nm": 12, "700 to 1350 nm": 5.7}, "mean_interband_ε2_from_800_to_2500_nm": 27}, "structure": {"cell": {"a": 3.115, "c": 6.653}, "sites": [["Ti", "1a", 0, 0, 0], ["Ta", "2h", 0.5, 0.5, 0.2741], ["Cr", "1b", 0, 0, 0.5]], "relaxed_in": "r²SCAN", "starting_structure": "a calculated one from the Alexandria database"}, "ground_state": {"method": "r²SCAN", "program": "dft", "energy_above_hull_meV_per_atom": 107, "magnetic_order": "antiferromagnetic", "kind_of_order_is_decided_in_this_method": false}, "notes_on_the_results": {"notes": ["The free electrons' plasma energy is 5.81 eV (6.4 across c and 4.3 along c). The plasmon is given for light polarised across c, where the crystal conducts best. That polarisation's ε₁ first rises through zero at 1.75 eV, but with an ε₂ of 20 that is too damped to count as a plasmon. The lowest zero that is sharp, or has little loss, is the plasmon at 20.21 eV.", "For light polarised across c, the ε₂ of the transitions between bands is already over 1 at 0.3 eV, the lowest energy that is looked at, so no onset is given. A clear window, in which it stays under 1 just above the plasmon, is looked for only where the plasmon lies under 5 eV.", "At 633 nm, depending on the polarisation, it reflects 53% across c and 56% along c, a contrast of 3 points.", "The absorption of a small sphere of it in water has no strong, clear peak between 0.5 and 5 eV, but rises to 41 μm² per μm³ by 5 eV. The sphere's plasmon needs ε₁ near −3.5 and a small ε₂.", "From 3.65 eV to 4.14 eV, ε₁ is negative for one polarisation and positive for another, and that is the widest of several such stretches. But to count as hyperbolic it has to be larger in size than ε₂ in both, and no such range is 0.05 eV wide. Within that stretch it comes nearest at 3.81 eV, where ε is 1.8 + 15i across c and −2.1 + 17i along c.", "The remaining notes are on the crystal's structure and ground state.", "The magnetic order is undecided, since the lowest states are too close to rank with confidence."]}, "run_times": {"this_property": ["r²SCAN single point with independent-particle optics (8 atoms, 676 k-points, 338-point k-mesh for the optics, 136 bands, k·p interpolation between the k-points, spin-polarised): 7.8 min on 4 vCPUs (Intel Xeon)."]}}